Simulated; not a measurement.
{"formula": "CaPu2Cl8", "space_group": "C2/m", "property": "refractive index and optical absorption", "method": {"name": "r²SCAN+rVV10 by independent particles, moved to HSE06's gap, without excitons, local fields, phonons or spin–orbit coupling", "program": "dft", "known_error": "We have no test on magnets, and in our tests on 54 other crystals with direct gaps over 1.2 eV, it missed the refractive index measured below the gap by 3% on average."}, "notes": ["Spin–orbit coupling, which is left out, splits a partly filled f shell, and may change the gap and this spectrum markedly.", "The onsets share the error of HSE06's gap. We have no test on such magnets, and in our tests on four magnetic dioxides of actinides HSE06 missed the measured gap by 0.3 eV on average.", "The remaining notes are on the crystal's structure and ground state.", "A partly filled 5f shell has several states in r²SCAN, and a calculation can end in one that is up to 0.1 eV per atom above the lowest, with another gap and another ranking of the magnetic orders.", "r²SCAN puts the filled 5f levels of plutonium too high and the empty ones too low, so the real gap may be much wider than r²SCAN's, as it was by 1.5 to 2 eV in our tests of three dioxides.", "r²SCAN+rVV10 can choose the wrong magnetic order, or give one to a crystal that really has none."], "caution": "Some of these results are doubtful; see the notes after them.", "structure": {"cell": {"a": 20.026, "b": 4.015, "c": 7.156, "beta": 90.7}, "sites": [["Ca", "2a", 0, 0, 0], ["Pu", "4i", 0.3409, 0, 0.6698], ["Cl", "4i", 0.1093, 0, 0.5464], ["Cl", "4i", 0.1375, 0, 0.0456], ["Cl", "4i", 0.263, 0, 0.3148], ["Cl", "4i", 0.4828, 0, 0.7514]], "relaxed_in": "r²SCAN+rVV10", "starting_structure": "a calculated one from the Alexandria database"}, "values": {"refractive_index_at_long_wavelengths": 1.79, "electronic_permittivity": 3.22, "refractive_index_at_589_nm": 1.82, "refractive_index_at_589_nm_by_polarisation": {"at 38° from c": 1.77, "at 39° from a": 1.82, "along b": 1.86}, "birefringence_at_long_wavelengths": 0.085, "birefringence_at_589_nm": 0.091, "abbe_number": 46, "onset_of_direct_absorption_at_1_per_μm_eV": 3.81, "onset_above_band_gap_eV": 0.35, "onset_of_direct_absorption_at_10_per_μm_eV": 5.49, "direct_absorption_at_589_nm_per_μm": 0, "efficiency_of_an_ideal_solar_cell_0.5_μm_thick_by_direct_absorption_percent": 0.3}, "ground_state": {"method": "r²SCAN+rVV10", "program": "dft", "energy_above_hull_meV_per_atom": 46, "magnetic_order": "antiferromagnetic"}, "notes_on_the_results": {"notes": ["Every transition is moved up by 2.59 eV, which makes the least direct gap 3.46 eV, as in HSE06. That is also its band gap, to within 0.02 eV.", "The transition across r²SCAN+rVV10's least direct gap is forbidden or nearly so: its Kane energy 2|p|²/m is under 0.01 eV. No transition at that point up to 3.0 eV higher has a mean Kane energy of 1 eV.", "Direct absorption that is under 1 per μm, but can still matter in a thick piece, begins at the least direct gap of 3.46 eV.", "Some polarisation reaches 1 per μm at 3.48 eV, and each has done so by 5.10 eV. But they don't all reach it at once until 5.43 eV.", "Up to 10 eV, the mean ε₂, smoothed by 0.1 eV, has peaks of 1.3 at 6.3 eV and 2.2 at 8.4 eV.", "The shift exceeds the gap that it corrects, so the strength of the absorption near the edge is uncertain. Where that absorption is strong, the index is uncertain too, even at long wavelengths. In a magnet one shift for all transitions is crude, and those within an ion's own shell, which colour many such crystals, are missing. Its magnetic order, with its orbitals, has less symmetry than the given structure, and so adds to any difference between polarisations. Domains, or warmth, would average that part out. Local fields would lower the index and the absorption most for light polarised perpendicular to its layers. In our tests on four layered semiconductors, that index less the one within the layers was 0.2 to 0.6 too high, so a large birefringence may be half the real one, and a small one many times too small or of the wrong sign. With Pu, spin–orbit coupling could lower the edge by anything from almost nothing to about 1.2 eV, and no value from this spectrum is corrected for that. If p, d or f levels of Pu form a band edge, spin–orbit coupling mixes them, which can brighten a weak or forbidden transition, though not one that parity forbids, and can shrink the spread between polarisations. r²SCAN+rVV10 misplaces the f levels of Pu, so the transitions from or to them are unreliable.", "The remaining notes are on the crystal's structure and ground state.", "The ground state's moments on plutonium are the spins alone, without the orbital moments that spin–orbit coupling brings. The real moments on plutonium, and their order, may be quite different, or they may vanish."]}, "run_times": {"this_property": ["HSE06 single point with band energies, 2 runs (22 atoms, 18 k-points, bands at 6 k-points, spin-polarised): 26 to 35 min each on 32 vCPUs (Intel Xeon).", "PBEsol+U single point, 2 runs (22 atoms, 8 k-points, spin-polarised): 47 s to 2.4 min each on 4 vCPUs (Intel Xeon).", "PBEsol+U search for the lowest filling of the orbitals (22 atoms, 8 k-points, spin-polarised, light settings): 3.5 min on 4 vCPUs (Intel Xeon).", "r²SCAN+rVV10 single point with independent-particle optics, with its SCF unconverged (22 atoms, 80 k-points, 162 empty bands, spin-polarised): 5.3 min on 16 vCPUs (Intel Xeon).", "r²SCAN+rVV10 single point with independent-particle optics (22 atoms, 80 k-points, 162 empty bands, k·p interpolation between the k-points, spin-polarised): 35 min on 32 vCPUs (Intel Xeon).", "r²SCAN+rVV10 single point with independent-particle optics (22 atoms, 80 k-points, 1 k-point for the optics, 92 empty bands, spin-polarised): 15 min on 16 vCPUs (Intel Xeon).", "Together these used 58 vCPU-hours."]}}